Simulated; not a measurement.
{"formula": "YNi2Rh3", "space_group": "P6/mmm", "property": "orbital make-up of the electronic states", "method": {"name": "r²SCAN, with Löwdin's projections of the states", "program": "our DFT code", "known_error": "In our tests on 61 crystals, our DFT code and VASP agreed within 0.05 eV on a centre and 1 point on a share nine times in ten, but another choice of orbitals often changes a share by 10 to 60% of itself, and typically moves a centre by 0.1 eV, or by 0.3 for an early metal's d and 0.7 for a metal's p."}, "notes": ["Our DFT code projects the states on free atoms' orbitals, made orthogonal by Löwdin's method, and our own script averages over energy, so counts and shares are approximate.", "A shell's centre is the mean energy of the middle 80% of its filled states, over all its element's atoms, and its marks are the means around their 10% and 90% points. Its count includes its share of the bonds, so a formally empty shell has one too.", "Energies are from the Fermi level, and states are counted down to −12 eV, or −17 for Y 4d. A shell may have gaps between its marks, so its centre is a mean and needn't be a level. Weight in a distant band can pull a mark far out, and the centre too.", "Densities of states are of both spins, and are converged to about 5%, except beside narrow peaks and in dips. Those at the Fermi level are averaged over about 0.1 eV, so beside a steep edge they take in its tail.", "The rest of the states lies in shells that aren't named, such as most elements' outer s, or in no orbital, as between the atoms. Most metals' empty p shells aren't projected on, so their neighbours' counts and shares take in part of that weight.", "The d shell of Y is wide enough to take in part of the neighbours' states, so its weight in the filled states and at the Fermi level can be too high."], "structure": {"cell": {"a": 5.155, "c": 3.994}, "sites": [["Y", "1a", 0, 0, 0], ["Ni", "2c", "1/3", "2/3", 0], ["Rh", "3g", 0.5, 0, 0.5]], "relaxed_in": "r²SCAN", "starting_structure": "a calculated one from the Alexandria database"}, "values": {"filled_shells": {"Y 4d": {"electrons_per_atom": 2.0, "centre_eV": -2.51, "lower_mark_eV": -4.7, "upper_mark_eV": -0.7}, "Ni 3d": {"electrons_per_atom": 8.8, "centre_eV": -1.78, "lower_mark_eV": -3.7, "upper_mark_eV": -0.6}, "Rh 4d": {"electrons_per_atom": 8.3, "centre_eV": -2.79, "lower_mark_eV": -4.9, "upper_mark_eV": -0.6}}, "states_at_the_fermi_level_per_eV_per_atom": 0.9, "mean_states_per_eV_per_atom_in_ranges_from_the_fermi_level": {"−1.5 to 0 eV": 1.81, "−0.3 to 0 eV": 1.0, "0 to 0.3 eV": 0.83, "0 to 1.5 eV": 0.67}, "shares_at_the_fermi_level_percent": {"Rh 4d": 55, "Ni 3d": 33, "Y 4d": 4, "the rest": 8}, "states_at_the_fermi_level_per_eV_per_atom_of_its_element": {"Y 4d": 0.23, "Ni 3d": 0.88, "Rh 4d": 1.0}}, "ground_state": {"method": "r²SCAN", "program": "our DFT code", "energy_above_hull_meV_per_atom": 38, "magnetic_order": "none"}, "notes_on_the_results": {"notes": ["Within 1.5 eV of the Fermi level the density of states, per eV and atom and averaged over about 0.1 eV, is highest (3.24) at −0.95 eV. It stays above half of that from −1.18 to −0.48 eV. Within 1.5 eV of the Fermi level it is lowest (0.36) at the upper end of that range."]}, "run_times": {"this_property": ["Our DFT code, r²SCAN single point with density of states (6 atoms, 576 k-points, 3,825-point k-mesh for the density of states): 37 s on 4 vCPUs (AMD EPYC)."]}}